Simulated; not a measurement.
{"formula": "Cs2Ga2Sb2O7", "space_group": "P-3m1", "property": "band gap", "method": {"name": "HSE06, without phonons or spin–orbit coupling, but for the values that name the coupling", "program": "dft", "known_error": "In our tests on crystals other than halides to which it gave 4 to 6 eV, HSE06 missed 14 measured band gaps by 0.4 eV on average, nearly always too narrow, and 28 edges of absorption by as much, either way."}, "notes": ["HSE06's band edges were sought on its k-mesh, at points where the ground state's bands lie at or near their edges, and where its own levels pointed to a narrower gap. So a place that symmetry doesn't fix is usually taken from those bands, and is only rough.", "The change that spin–orbit coupling makes to the gap is from HSE06 made self-consistent with it.", "Coordinates of k are in the reciprocal axes of the conventional cell."], "structure": {"cell": {"a": 5.815, "c": 9.099}, "sites": [["Cs", "2d", "1/3", "2/3", 0.4043], ["Ga", "2c", 0, 0, 0.1958], ["Sb", "2d", "1/3", "2/3", 0.8468], ["O", "1a", 0, 0, 0], ["O", "6i", 0.1711, 0.8289, 0.7281]], "relaxed_in": "r²SCAN", "starting_structure": "a calculated one, made by putting other elements into a structure from the Materials Project or the Crystallography Open Database and relaxing it with the learned potential PET-OMat"}, "values": {"band_gap_eV": 4.66, "gap_type": "indirect", "valence_top_at": "near k = (0.25, 0, 0.07)", "conduction_bottom_at": "K", "least_direct_gap_eV": 4.76, "least_direct_gap_at": "K", "band_gap_with_spin_orbit_eV": 4.66, "least_direct_gap_with_spin_orbit_eV": 4.75}, "ground_state": {"method": "r²SCAN", "program": "dft", "energy_above_hull_meV_per_atom": 0, "band_gap_eV": 3.93, "band_gap_with_spin_orbit_eV": 3.92, "magnetic_order": "none"}, "run_times": {"this_property": ["HSE06 single point with band energies, 2 runs (13 atoms): 15 s (18 k-points, bands at 1 k-point) and 28 s (36 k-points, bands at 6 k-points) on 16 vCPUs (Intel Xeon).", "HSE06+SOC single point with band energies (13 atoms, 18 k-points, bands at 1 k-point): 81 s on 16 vCPUs (Intel Xeon).", "Together these used 33 vCPU-minutes."]}}